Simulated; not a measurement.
{"formula": "ZnGa4Al5", "space_group": "Pmmm", "property": "plasma frequency and Fermi velocity", "method": {"name": "r²SCAN", "program": "The DFT code and BoltzTraP2 26.3.1", "known_error": "In our tests on 28 metals, its plasma frequencies missed the measured ones by 13% in the median and were mostly too high, most of all in the magnets Fe and FeSn, at 1.7 and 2.6 times the measured."}, "notes": ["The sums over the Fermi surface are at 300 K, without spin–orbit coupling. The plasma frequency is Drude's, unscreened. All electrons are taken to have one mean free path λ, which isn't calculated. Correlations that make electrons heavier are left out."], "caution": "Some of these results are doubtful; see the notes after them.", "structure": {"cell": {"a": 2.844, "b": 2.88, "c": 19.866}, "sites": [["Zn", "1a", 0, 0, 0], ["Ga", "2q", 0, 0, 0.1971], ["Ga", "2q", 0, 0, 0.3993], ["Al", "1h", 0.5, 0.5, 0.5], ["Al", "2t", 0.5, 0.5, 0.095], ["Al", "2t", 0.5, 0.5, 0.2981]], "relaxed_in": "r²SCAN", "starting_structure": "a calculated one from the Alexandria database"}, "values": {"plasma_frequency_eV": 11.49, "rms_fermi_velocity_1e5_m_per_s": 15.1, "resistivity_times_mean_free_path_1e-16_ohm_m2": 6.0, "lowest_plasma_frequency_eV": 11.43, "highest_plasma_frequency_eV": 11.52, "resistivity_times_mean_free_path_along_best_axis_1e-16_ohm_m2": 5.93, "resistivity_times_mean_free_path_along_worst_axis_1e-16_ohm_m2": 6.07}, "ground_state": {"method": "r²SCAN", "program": "dft", "energy_above_hull_meV_per_atom": 89, "magnetic_order": "none"}, "notes_on_the_results": {"notes": ["The plasma frequency is 11.52 eV along c, 11.51 along b and 11.43 along a, with a root mean square of 11.49. On their own k-mesh, these sums have 0.36 states per eV and atom at the Fermi level.", "The resistivity times λ is 5.93 × 10⁻¹⁶ Ω m² along c, 5.99 along b and 6.07 along a, with a harmonic mean of 6.00.", "These figures aren't quite converged: between the two densest k-meshes that were used, the lowest, the middle and the highest plasma frequency differ by 0.46, 0.44 and 0.37 eV, and their root mean square by 4%.", "A check of the slopes at some points suggests that the interpolation makes the plasma frequency about 4% too low.", "The remaining notes are on the crystal's structure and ground state.", "The crystal's structure is within 0.1 Å of space group P4/mmm.", "The crystal's relaxation began in space group P-1 with 10 atoms in the primitive cell, and ended within 0.03 Å of the higher symmetry of space group Pmmm."]}, "run_times": {"this_property": ["r²SCAN single point with band energies, 22 runs (10 atoms, 252 k-points): from 12 s (bands at 228 k-points) to 31 s (bands at 1,408 k-points) on 16 vCPUs (AMD EPYC), summing to 7.4 min.", "BoltzTraP2, band interpolation and Boltzmann transport, 3 runs (10 atoms, 12 bands): from 20 s (228 irreducible k-points) to 30 s (1,730 irreducible k-points) on 4 vCPUs (AMD EPYC), summing to 73 s.", "BoltzTraP2, band interpolation and Boltzmann transport, 2 runs (10 atoms, 12 bands): 2.3 min (5,076 irreducible k-points) and 9.2 min (14,082 irreducible k-points) on 32 vCPUs (AMD EPYC).", "Together these used 8.2 vCPU-hours."]}}